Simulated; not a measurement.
{"formula": "Cs4Ce3YS8", "space_group": "R-3m", "property": "relaxed structure and formation energy", "method": {"name": "r²SCAN+rVV10", "program": "dft", "known_error": "On compounds with a large volume per atom in our tests, it missed measured formation enthalpies by 0.06 eV per atom and volumes by 1.7% on average. Its competing phases and elements may have used any of our builds. Put on one zero, their energies agreed within 0.13 meV per atom in nine of ten, but about one magnetic run in fifty ended in another state."}, "notes": ["A learned potential took the relaxation's first steps, and DFT finished it. No distortion of lower symmetry was looked for, except any that an order of spins or orbitals brings, so the crystal may be unstable against one.", "The hull is built from a list of measured and predicted phases of these elements, in the same method. Most of those were relaxed by a learned potential and then loosely by DFT, which in a few left the potential's cell as it was.", "In our tests the cohesive energies of 22 transition metals missed by 0.4 eV per atom on average, and a compound carries its elements' errors in proportion.", "A label such as Cs1 counts that element's sites, in the structure's order.", "The formation energy is relative to bcc Cs, fcc Ce, hcp Y (ferromagnetic in r²SCAN+rVV10, unlike the real metal; the moments lower that metal by about 40 meV per Y atom) and orthorhombic S₈.", "Our list of phases has no other structure of this formula, so none was compared.", "r²SCAN leaves the 4f electron of trivalent Ce at the Fermi level, which can make an insulator a metal. A partly filled 4f shell has several states in r²SCAN, and a calculation can end in one that is up to 0.1 eV per atom above the lowest.", "Beside the open 4f shell of trivalent Ce, Eu or Yb, the gap in r²SCAN+rVV10 usually opens at the 4f levels, and was 4 to 8 times too narrow in our tests on five oxides.", "r²SCAN+rVV10 can choose the wrong magnetic order, or give one to a crystal that really has none.", "The moment on Ce is the spin alone, without the orbital moment, which opposes the spin and is usually larger."], "caution": "Some of these results are doubtful; see the notes after them.", "structure": {"cell": {"a": 8.417, "c": 24.092}, "sites": [["Cs", "3a", 0, 0, 0], ["Cs", "9e", 0.5, 0, 0], ["Ce", "9d", 0.5, 0, 0.5], ["Y", "3b", 0, 0, 0.5], ["S", "6c", 0, 0, 0.2295], ["S", "18h", 0.1621, 0.8379, 0.562]], "relaxed_in": "r²SCAN+rVV10", "before_relaxation": {"source": "a calculated one from the Alexandria database", "space_group": "R-3m", "cell": {"a": 8.466, "c": 24.186}, "sites": [["Cs", "3a", 0, 0, 0], ["Cs", "9e", 0.5, 0, 0], ["Ce", "9d", 0.5, 0, 0.5], ["Y", "3b", 0, 0, 0.5], ["S", "6c", 0, 0, 0.2285], ["S", "18h", 0.1632, 0.8368, 0.5612]]}}, "values": {"formation_energy_eV_per_atom": -2.137, "energy_above_hull_meV_per_atom": 7, "cohesive_energy_eV_per_atom": 4.96, "band_gap_eV": 0.63, "density_g_per_cm3": 4.37, "volume_Å3_per_atom": 30.8, "magnetic_order": "ferrimagnetic", "kind_of_order_is_decided_in_this_method": false, "net_moment_μB_per_formula_unit": 1.0, "dimensions_of_bonding": 3, "is_polar": false, "nearest_neighbours_Å": {"Y–S": 2.8, "Ce–S": 2.86, "Cs–S": 3.48}, "neighbours": {"Cs1": "6 S at 3.55 Å", "Cs2": "6 S (4 at 3.48 and 2 at 3.49 Å)", "Ce": "6 S (2 at 2.86 and 4 at 2.88 Å) [CeS₆ octahedron, angles 83 to 97°]", "Y": "6 S at 2.80 Å [YS₆ octahedron, angles 86 to 94°]", "S1": "3 Ce at 2.86 Å and 3 Cs at 3.49 Å", "S2": "1 Y at 2.80 Å, 2 Ce at 2.88 Å and 3 Cs (2 at 3.48 and 1 at 3.55 Å)"}, "lowest_mixture_of_other_formulas": [{"formula": "CsCeS2", "space_group": "P6_3/mmc", "share_of_atoms": 0.75, "formation_energy_eV_per_atom": -2.132, "structure_is_by_analogy": true}, {"formula": "CsYS2", "space_group": "P6_3/mmc", "share_of_atoms": 0.25, "formation_energy_eV_per_atom": -2.181, "structure_is_by_analogy": true}], "energy_above_that_mixture_meV_per_atom": 7}, "notes_on_the_results": {"notes": ["Through its 6 S, Ce shares edges with 4 Ce and 2 Y. Through its 6 S, Y shares edges with 6 Ce. That count leaves out Cs.", "The magnetic order is undecided, since the lowest states are too close to rank with confidence.", "The magnetic order is in doubt, since the runs that ranked the orders may have filled the orbitals differently.", "Whether the band gap is direct is left open, since the calculated cell is nearly 4 copies of a smaller one, whose bands it folds together."]}, "run_times": {"relaxation_and_ground_state": ["The learned potential PET-MAD, first guess at the structure, which DFT may not use (16 atoms): 10 s on 4 vCPUs (Intel Xeon).", "r²SCAN+rVV10 single point, 2 runs (16 atoms): 31 s (50 k-points, light settings) and 37 s (25 k-points, spin-polarised) on 4 vCPUs (Intel Xeon).", "r²SCAN+rVV10 single point, 4 runs (32 atoms, spin-polarised): from 31 s (25 k-points, light settings) to 4.5 min (64 k-points) on 16 vCPUs (Intel Xeon), summing to 7.8 min.", "r²SCAN+rVV10 relaxation (16 atoms, 50 k-points, spin-polarised, 5 steps): 4.4 min on 16 vCPUs (Intel Xeon).", "r²SCAN+rVV10 single point, 7 runs (spin-polarised): from 66 s (16 atoms, 50 k-points, light settings) to 16 min (32 atoms, 32 k-points, light settings) on 16 vCPUs (Intel Xeon), summing to 28 min.", "r²SCAN+rVV10 single point with band energies, 2 runs (16 atoms, 128 k-points, spin-polarised): 3.2 min (bands at 106 k-points) and 3.9 min (bands at 5 k-points) on 16 vCPUs (Intel Xeon).", "Together these used 13 vCPU-hours."]}}